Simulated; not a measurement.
{"material": "amorphous Hf₆₅Y₂₇Sc₈ oxide", "family": "amorphous high-κ oxides", "design": {"base": "Hf", "second": "Sc", "second_percent": 8, "third": "Y", "third_percent": 27, "fourth": null, "fourth_percent": 0, "nitrogen": 0}, "nominal_atomic_percent": {"Hf": 23.01, "O": 64.6, "Sc": 2.83, "Y": 9.56}, "method": "One cell of this glass, which learned potentials quenched from the melt and DFT then relaxed. One cell's values scatter about the glass's. Springs kept the hot anions from pairing. So fast a quench leaves more disorder than a real glass has, and the composition may really crystallise or unmix. VASP then calculated the cells in r²SCAN+rVV10 at one k-point, without spin. A cell counts as relaxed if no force is over 0.15 eV/Å. A learned potential proposes how the ions follow a strain or a field, and directions in which it slides are pinned. That can leave one cell's modulus a fifth too high. The moduli are Voigt's averages, an upper bound. Neighbours are counted within 1.32 times the cation's usual distance to its three nearest anions, and their means are over the cations. The mean bond length averages each kind of bond's median. The formation energy is from the elements' crystals and molecules, whose runs had their own cutoff and k-meshes, with no correction. The electrons' responses are plain r²SCAN's. The spectrum is of independent electrons on a finer mesh, with the empty bands raised by HSE06's shift. Tauc's line is fitted where α is 30,000 to 200,000 per cm, and no gap is given where it ends well below the cells' lowest transitions. The index is at 633 nm, from ε∞ in a finite field, with that spectrum's dispersion.", "check_against_measurements": {"summary": "Against measurements on dense films and bulk glasses of oxides and oxynitrides, this method's mean error, and its root-mean-square error in a change, were: density 1% low and 5% (45 cases); Young's modulus 18% low and 21% (29 cases); index 1% high and 3% (34 cases); dielectric constant κ 3% low and 37% (76 cases); Tauc gap 13% low and 23% (31 cases, and 1 with no value). Over amorphous materials of all sorts, they were 1% high and 2% for 50 bond lengths, and 1% high and 13% for 53 coordination numbers. No formation energy or thermal conductivity was compared.", "properties": {"density": {"bar": "met", "least_change_taken_as_resolved": "12%"}, "Young's modulus": {"bar": "missed, with an error in a change of 21% (23% among films), against a bar of 11% and 64% for predicting no change", "least_change_taken_as_resolved": "26%"}, "refractive index": {"bar": "missed, with an error in a change of 4.1% among films, against a bar of 3.5% and 19% for predicting no change", "least_change_taken_as_resolved": "7%"}, "dielectric constant κ": {"bar": "missed, with an error in a change of 37% (45% among films), against a bar of 15% and 90% for predicting no change", "least_change_taken_as_resolved": "57%"}, "Tauc gap": {"bar": "missed, with an error in a change of 23%, against a bar of 9% and 39% for predicting no change", "least_change_taken_as_resolved": "26%"}, "mean bond length": {"bar": "missed, with an error in a change of 2.7% among films, against a bar of 2% and 22% for predicting no change", "least_change_taken_as_resolved": "4%"}, "mean coordination number": {"bar": "missed, with an error in a change of 13% (15% among films), against a bar of 10% and 69% for predicting no change", "least_change_taken_as_resolved": "17%"}}}, "atoms_in_the_cell": {"Hf": 23, "O": 64, "Sc": 3, "Y": 9}, "density_g_per_cm3": 8.272, "youngs_modulus_gpa": 150.802, "mean_coordination": 6.6, "mean_bond_length_angstrom": 2.164, "formation_energy_ev_per_atom": -3.816, "static_dielectric_constant": 21.422, "refractive_index": 2.091, "tauc_gap_ev": 5.547, "bulk_modulus_gpa": 129.387, "shear_modulus_gpa": 57.745, "electronic_dielectric_constant": 4.248, "hse06_gap_between_levels_at_gamma_ev": 5.542, "failures": [], "structure_from_the_learned_potential": {"cubic_cell_side_angstrom": 10.722, "positions_angstrom": {"Hf": [[10.061, 10.198, 4.339], [9.302, 0.824, 7.841], [9.481, 2.466, 2.824], [6.764, 1.626, 5.208], [4.593, 7.349, 5.669], [3.984, 3.06, 3.238], [6.773, 9.32, 9.529], [9.089, 10.333, 1.196], [4.34, 10.293, 3.403], [0.513, 8.624, 9.433], [8.385, 5.878, 8.117], [7.547, 9.014, 6.157], [9.027, 7.094, 0.199], [3.506, 3.237, 10.374], [7.107, 7.761, 3.041], [9.508, 3.63, 6.111], [1.454, 1.866, 5.125], [1.627, 5.223, 4.844], [4.406, 6.159, 2.101], [3.935, 3.502, 6.644], [1.721, 8.821, 6.338], [4.686, 10.454, 7.03], [3.758, 10.11, 10.214]], "O": [[0.25, 9.931, 7.914], [1.109, 10.612, 5.539], [5.667, 8.655, 7.285], [0.256, 8.398, 4.942], [9.712, 4.26, 8.197], [6.01, 10.426, 5.266], [5.53, 4.188, 2.542], [1.793, 9.661, 10.629], [5.231, 8.561, 2.993], [6.543, 7.489, 5.117], [7.991, 5.025, 6.299], [0.254, 7.186, 0.671], [8.488, 0.525, 2.982], [10.664, 5.538, 6.082], [5.368, 0.105, 9.015], [2.896, 1.34, 9.836], [4.364, 0.075, 1.295], [6.37, 6.547, 1.521], [7.122, 10.422, 0.467], [2.976, 9.961, 8.031], [2.812, 7.051, 1.465], [10.593, 9.656, 2.378], [0.198, 3.518, 4.551], [4.913, 8.437, 9.99], [2.858, 4.868, 2.884], [8.791, 5.154, 0.094], [2.798, 3.483, 4.843], [1.627, 7.587, 8.044], [2.319, 4.675, 6.848], [7.988, 2.265, 6.87], [4.372, 3.593, 8.563], [3.033, 1.257, 3.804], [0.271, 1.214, 3.545], [5.541, 2.58, 0.048], [3.646, 9.34, 5.548], [4.765, 6.109, 4.113], [2.502, 7.063, 5.371], [8.202, 3.036, 4.396], [6.822, 4.755, 8.994], [2.929, 2.658, 1.528], [0.469, 6.149, 3.453], [2.807, 1.774, 6.794], [0.068, 1.572, 9.076], [8.672, 7.492, 6.775], [8.541, 8.713, 4.293], [4.45, 5.136, 0.168], [4.826, 5.841, 6.94], [7.351, 7.311, 9.433], [7.947, 2.685, 1.412], [10.652, 1.972, 6.595], [8.734, 0.064, 5.78], [10.293, 1.203, 1.001], [8.268, 1.66, 9.409], [5.449, 1.63, 6.847], [7.832, 10.03, 7.987], [5.382, 3.282, 5.108], [9.408, 9.205, 10.179], [5.613, 1.395, 3.281], [10.009, 6.858, 9.042], [8.223, 6.102, 3.533], [10.541, 3.676, 1.687], [8.367, 8.362, 1.63], [1.708, 4.3, 10.062], [2.553, 9.699, 2.87]], "Sc": [[1.664, 0.89, 8.235], [6.337, 1.314, 1.38], [9.565, 6.847, 4.905]], "Y": [[0.942, 5.447, 8.255], [6.765, 4.469, 0.718], [9.773, 2.991, 10.364], [6.43, 2.471, 8.65], [1.686, 0.698, 1.754], [5.178, 6.29, 9.093], [6.659, 4.991, 4.559], [1.272, 8.042, 2.613], [1.269, 5.201, 1.377]]}}, "structure_relaxed_by_dft": {"cubic_cell_side_angstrom": 10.677, "positions_angstrom": {"Hf": [[10.016, 10.163, 4.314], [9.263, 0.805, 7.82], [9.454, 2.468, 2.799], [6.811, 1.574, 5.167], [4.561, 7.323, 5.656], [3.998, 3.053, 3.223], [6.731, 9.285, 9.481], [9.038, 10.319, 1.171], [4.325, 10.238, 3.413], [0.495, 8.572, 9.414], [8.351, 5.847, 8.088], [7.488, 8.972, 6.122], [8.948, 7.078, 0.2], [3.48, 3.213, 10.331], [7.078, 7.729, 3.022], [9.495, 3.61, 6.105], [1.481, 1.853, 5.101], [1.635, 5.195, 4.817], [4.392, 6.17, 2.092], [3.964, 3.497, 6.6], [1.694, 8.787, 6.335], [4.627, 10.456, 6.986], [3.722, 10.061, 10.167]], "O": [[0.23, 9.861, 7.857], [1.107, 10.571, 5.524], [5.611, 8.612, 7.24], [0.239, 8.368, 4.93], [9.68, 4.232, 8.172], [5.966, 10.351, 5.21], [5.526, 4.193, 2.528], [1.769, 9.623, 10.618], [5.165, 8.468, 2.959], [6.51, 7.44, 5.083], [7.985, 5.016, 6.26], [0.238, 7.194, 0.641], [8.436, 0.529, 2.981], [10.627, 5.53, 6.075], [5.328, 0.11, 8.964], [2.872, 1.328, 9.78], [4.317, 0.077, 1.299], [6.371, 6.528, 1.479], [7.06, 10.373, 0.474], [2.939, 9.903, 8.007], [2.788, 7.043, 1.445], [10.538, 9.642, 2.362], [0.229, 3.512, 4.552], [4.884, 8.396, 9.947], [2.848, 4.863, 2.87], [8.764, 5.134, 0.063], [2.821, 3.472, 4.821], [1.65, 7.546, 8.058], [2.289, 4.594, 6.824], [7.995, 2.274, 6.868], [4.357, 3.558, 8.53], [3.042, 1.249, 3.789], [0.277, 1.221, 3.544], [5.502, 2.573, 0.053], [3.612, 9.31, 5.519], [4.73, 6.075, 4.105], [2.481, 7.026, 5.383], [8.199, 3.021, 4.389], [6.788, 4.725, 8.952], [2.918, 2.65, 1.528], [0.459, 6.129, 3.444], [2.897, 1.689, 6.732], [0.07, 1.518, 9.067], [8.624, 7.47, 6.756], [8.493, 8.685, 4.275], [4.408, 5.122, 0.174], [4.796, 5.772, 6.894], [7.311, 7.281, 9.386], [7.911, 2.673, 1.405], [10.67, 1.959, 6.608], [8.654, 0.114, 5.728], [10.252, 1.234, 1.023], [8.242, 1.621, 9.405], [5.495, 1.615, 6.796], [7.773, 10.0, 7.93], [5.385, 3.26, 5.069], [9.325, 9.187, 10.114], [5.6, 1.386, 3.279], [9.952, 6.844, 8.998], [8.195, 6.077, 3.49], [10.493, 3.697, 1.683], [8.346, 8.361, 1.633], [1.679, 4.266, 10.016], [2.527, 9.654, 2.904]], "Sc": [[1.645, 0.888, 8.159], [6.292, 1.31, 1.379], [9.525, 6.81, 4.888]], "Y": [[0.943, 5.425, 8.221], [6.742, 4.447, 0.701], [9.764, 2.992, 10.312], [6.413, 2.438, 8.625], [1.69, 0.684, 1.746], [5.138, 6.258, 9.055], [6.634, 4.969, 4.546], [1.247, 8.021, 2.596], [1.267, 5.204, 1.36]]}}, "run_times": ["melt and quench on the learned potential PET-MAD-S 1.6 (with VASP's single points, to correct its pressure), 6 runs (96 to 99 atoms): 6,951 to 12,329 s each on 4 vCPUs (AMD EPYC).", "r²SCAN+rVV10 relaxation in VASP, 6 runs (96 to 99 atoms): 421 to 693 s each on 16 vCPUs (AMD EPYC, Intel Xeon).", "r²SCAN response to a field in VASP, 4 runs (96 to 99 atoms): 1,819 to 2,531 s each on 16 vCPUs (AMD EPYC, Intel Xeon).", "r²SCAN+rVV10 force constants in VASP, 4 runs (96 to 99 atoms): 628 to 969 s each on 16 vCPUs (AMD EPYC, Intel Xeon).", "r²SCAN+rVV10 elastic constants in VASP, 6 runs (96 to 99 atoms): 1,113 to 3,016 s each on 16 vCPUs (AMD EPYC, Intel Xeon).", "HSE06 levels in VASP, 4 runs (96 to 99 atoms): 413 to 534 s each on 16 vCPUs (AMD EPYC).", "r²SCAN optical spectrum in VASP, 4 runs (96 to 99 atoms): 967 to 1,098 s each on 16 vCPUs (AMD EPYC)."]}